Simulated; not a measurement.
{"formula": "Cs2SO4", "space_group": "Pnma", "property": "relaxed structure and ground state", "method": {"name": "PBE+D3", "program": "dft", "in_general": "The crystal is relaxed with density functional theory in a plane-wave PAW code, using PBE+D3, with spin. That is PBE, a GGA functional, with the D3(BJ) correction for dispersion forces. DFT starts from a learned potential's guess (PET-MAD or PET-OMat) where that lies near the starting structure, and from the starting structure too where the guess goes far. A few collinear magnetic orders are tried wherever a moment survives, and the relaxation keeps the starting symmetry unless such an order lowers it. All this is at 0 K, for perfectly ordered crystals, without zero-point energy, spin–orbit coupling or a Hubbard U."}, "structure": {"cell": {"a": 8.297, "b": 6.283, "c": 11.015}, "sites": [["Cs", "4c", 0.0108, 0.25, 0.1988], ["Cs", "4c", 0.3261, 0.25, 0.9093], ["S", "4c", 0.2604, 0.25, 0.5826], ["O", "4c", 0.2031, 0.25, 0.4529], ["O", "4c", 0.4405, 0.25, 0.5872], ["O", "8d", 0.1964, 0.0548, 0.6451]], "relaxed_in": "PBE+D3", "starting_structure": "a measured one from the Crystallography Open Database", "before_relaxation": {"space_group": "Pnma", "cell": {"a": 8.239, "b": 6.256, "c": 10.937}, "sites": [["Cs", "4c", 0.0112, 0.25, 0.2015], ["Cs", "4c", 0.323, 0.25, 0.9094], ["S", "4c", 0.2594, 0.25, 0.5827], ["O", "4c", 0.2023, 0.25, 0.4546], ["O", "4c", 0.4374, 0.25, 0.5867], ["O", "8d", 0.1961, 0.0576, 0.6446]]}}, "values": {"volume_Å3_per_atom": 20.51, "density_g_per_cm3": 4.19, "formation_energy_eV_per_atom": -1.95, "band_gap_eV": 5.26, "least_direct_gap_eV": 5.27, "magnetic_order": "none"}, "measured": ["Measured at an unlisted temperature: a = 8.239 Å, b = 6.256 Å and c = 10.937 Å (Weber et al., Journal of Physics: Condensed Matter 1, 8543, 1989; COD 1530987). The relaxed volume is 1.9% larger. In the measured cell, the relaxed fractional coordinates put every atom within 0.03 Å of its measured place."], "notes_on_the_results": {"notes": ["Relaxed Cs₂SO₄: space group Pnma, 28 atoms in the primitive cell, 20.51 Å³ per atom, 4.19 g/cm³", "Neighbours: Cs1 has 9 O at 3.05 to 3.40 Å. Cs2 has 11 O at 3.19 to 3.67 Å [2 more O at 4.31 Å]. S has 4 O (3 at 1.50 and 1 at 1.51 Å). O1 has 1 S at 1.51 Å and 5 Cs at 3.05 to 3.48 Å. O2 has 1 S at 1.50 Å and 5 Cs (2 at 3.20, 2 at 3.40 and 1 at 3.67 Å). O3 has 1 S at 1.50 Å and 5 Cs at 3.10 to 3.36 Å. The shortest Cs–S distance is 3.60 Å.", "Formation energy: −1.950 eV per atom, from bcc Cs (space group Im-3m), orthorhombic S₈ (space group Fddd) and O₂ molecules.", "Magnetism: no moments survive from a start with parallel spins.", "Band gap (PBE+D3): 5.26 eV, indirect, from a point near k = (0, 0.27, 0) to Γ. At their nearest, the two edges' k-points lie 0.27 Å⁻¹ apart. The least direct gap is 5.27 eV, at Γ. Here k is in the reciprocal axes of the conventional cell."]}, "run_times": {"this_calculation": ["PBE+D3 single point, 2 runs (28 atoms): 12 s (72 k-points) and 59 s (24 k-points, spin-polarised) on 4 vCPUs (AMD EPYC).", "PBE+D3 relaxation (28 atoms, 24 k-points, 6 steps): 28 s on 16 vCPUs (AMD EPYC).", "PBE+D3 single point with band energies (28 atoms, 16 k-points, bands at 55 k-points): 13 s on 16 vCPUs (AMD EPYC).", "PBE+D3 single point with band energies (28 atoms, 16 k-points, bands at 11 k-points): 21 s on 4 vCPUs (AMD EPYC).", "s-dftd3, D3 dispersion energies at several volumes (28 atoms): 1 s on 4 vCPUs (AMD EPYC).", "Together these used 17 vCPU-minutes."]}}